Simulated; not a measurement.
{"formula": "BiGaTe3", "space_group": "P2_1/m", "property": "refractive index and optical absorption", "method": {"name": "r²SCAN with spin–orbit coupling, by independent particles, with the shift that would give HSE06's gap without the coupling, and without excitons, local fields or phonons", "program": "dft"}, "notes": ["Optical spectrum by independent particles, in the DFT code with r²SCAN and spin–orbit coupling, on the structure that r²SCAN+rVV10 relaxed, without excitons, local fields or phonons. Each transition is smeared by 0.1 eV, which limits how well an onset is placed.", "The remaining notes are on the crystal's structure and ground state.", "Without spin–orbit coupling, the gap in r²SCAN+rVV10 of a compound of Pb, Bi or Po can be far wider than the real one, as it is in PbTe and Bi₂Te₃.", "With spin–orbit coupling a gap in r²SCAN+rVV10 is usually too narrow, so it needn't be nearer the real one than the gap without."], "caution": "Some of these results are doubtful; see the notes after them.", "structure": {"cell": {"a": 8.191, "b": 4.143, "c": 10.774, "beta": 92.12}, "sites": [["Bi", "2e", 0.2087, 0.25, 0.0696], ["Ga", "2e", 0.4518, 0.25, 0.6191], ["Te", "2e", 0.0113, 0.25, 0.8165], ["Te", "2e", 0.5032, 0.25, 0.853], ["Te", "2e", 0.7176, 0.25, 0.4783]], "relaxed_in": "r²SCAN+rVV10", "starting_structure": "a calculated one from the Alexandria database"}, "values": {"refractive_index_at_589_nm": null, "onset_of_direct_absorption_at_1_per_μm_eV": null}, "ground_state": {"method": "r²SCAN+rVV10", "program": "dft", "energy_above_hull_meV_per_atom": 110, "magnetic_order": "none"}, "notes_on_the_results": {"notes": ["Since the unshifted direct gap with the coupling is so narrow, none of the figures in these notes is given as a value.", "Every transition is moved up by 0.24 eV, which without the coupling would make the least direct gap 0.46 eV, as in HSE06. The coupling narrows r²SCAN's least direct gap by 0.17 eV, to 0.05 eV, which the shift makes 0.29 eV. It narrows r²SCAN's band gap by 0.19 eV, and the same change turns the 0.44 eV in HSE06 into 0.25 eV.", "Averaged over polarisations, absorption reaches 1 per μm (10⁴ cm⁻¹) at 0.45 eV, which is 0.21 eV above the band gap of 0.25 eV, and 10 per μm at 1.13 eV. At 589 nm (2.10 eV) it is 28 per μm.", "Some polarisation reaches 1 per μm at 0.30 eV, and at 0.99 eV all of them do, a spread of 0.68 eV. The first polarisation lies along b and the last at 6° from c, 90° apart.", "Up to 7 eV, the mean ε₂, smoothed by 0.1 eV, has peaks of 11 at 1.7 eV and 13 at 3.5 eV.", "With the ions held, the mean permittivity is 15.51 in the static limit, for a long-wave index of 3.94 and a birefringence of 0.890. At 589 nm the mean refractive index is 3.57 (3.60 nearly perpendicular to the bc plane, 3.49 along b and 3.74 at 8° from c), with a birefringence of 0.249. That photon's energy lies above the direct gap, so the index there is the real part of a complex one, and can change fast with the wavelength. The mean index rises by 0.0178 from 656 to 486 nm, for an Abbe number of 144.6, which doesn't count, since the crystal absorbs at or near those wavelengths.", "Sunlight (AM1.5G) offers 69.0 mA/cm² above the band gap of 0.25 eV, of which a film 500 nm thick on a mirror, with no reflection at its front, absorbs 65.2. With only the radiative loss of a perfect absorber with that gap, the film's efficiency would be 2.7%.", "Without the coupling, by the same functional and shift, absorption would reach 1 per μm at 1.08 eV, which is 0.64 eV above its band gap of 0.44 eV; at 589 nm the absorption would be 25 per μm and the index 4.28; the film's efficiency would be 8.7%.", "The shift exceeds the unshifted direct gap with the coupling, so the strength of the absorption near the edge is uncertain. With the coupling the unshifted direct gap is under 0.15 eV. In this sum one k-point at so narrow a gap stands for its whole cell of the mesh, or is missed, so the absorption near the edge and the permittivity can be out several times over.", "The remaining notes are on the crystal's structure and ground state.", "Spin–orbit coupling takes the ground state's density of states at the Fermi level from 0.00 to 0.07 per eV per atom."], "on_the_method": {"known_error": "Our tests don't cover a spectrum that fails its checks."}}, "run_times": {"this_property": ["r²SCAN single point, 2 runs (10 atoms): 9 s (30 k-points) and 20 s (120 k-points) on 4 vCPUs (AMD EPYC).", "r²SCAN single point with band energies (10 atoms, 72 k-points, bands at 118 k-points): 15 s on 16 vCPUs (AMD EPYC).", "r²SCAN single point with band energies (10 atoms, 72 k-points, bands at 16 k-points): 13 s on 4 vCPUs (AMD EPYC).", "HSE06 single point with band energies, 3 runs (10 atoms, 48 k-points): from 31 s (bands at 6 k-points) to 41 s (bands at 11 k-points) on 16 vCPUs (AMD EPYC), summing to 1.9 min.", "r²SCAN+SOC single point with band energies (10 atoms, 40 k-points, with a search for the band edges over many further k-points): 16 s on 16 vCPUs (AMD EPYC).", "r²SCAN+SOC ground state and band symmetries (10 atoms, 96 k-points): 2.4 min on 16 vCPUs (AMD EPYC).", "r²SCAN+SOC single point with independent-particle optics (10 atoms, 96 k-points, 768-point k-mesh for the optics, 278 bands): 8.6 min on 16 vCPUs (AMD EPYC).", "r²SCAN single point with independent-particle optics (10 atoms, 96 k-points, 768-point k-mesh for the optics, 139 bands): 61 s on 16 vCPUs (AMD EPYC).", "r²SCAN single point with independent-particle optics (10 atoms, 100 k-points, 50-point k-mesh for the optics, 139 bands, k·p interpolation between the k-points): 97 s on 4 vCPUs (AMD EPYC).", "Together these used 4.0 vCPU-hours."]}}